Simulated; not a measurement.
{"formula": "Ru2VSi", "space_group": "Fm-3m", "property": "relaxed structure and ground state", "method": {"name": "r²SCAN", "program": "ABINIT 10.8.3", "in_general": "The crystal is relaxed with density functional theory in ABINIT, a plane-wave PAW code, using r²SCAN, a meta-GGA functional, with spin. DFT starts from a learned potential's guess (PET-MAD or PET-OMat) where that lies near the starting structure, and from the starting structure too where the guess goes far. A few collinear magnetic orders are tried wherever a moment survives, and the relaxation keeps the starting symmetry unless such an order lowers it. All this is at 0 K, for perfectly ordered crystals, without zero-point energy, spin–orbit coupling, a Hubbard U or long-range dispersion forces. ABINIT's PAW files are the JTH set, which was made with PBE.", "caveats": ["In our tests r²SCAN made most magnetic metals' net moments too large, a few by over half. A weak moment can be several times too large, and even a large one may not be real."]}, "notes": ["In our tests r²SCAN made most magnetic metals' net moments too large, a few by over half. A weak moment can be several times too large, and even a large one may not be real."], "structure": {"cell": {"a": 5.903}, "sites": [["Ru", "8c", 0.25, 0.25, 0.25], ["V", "4a", 0, 0, 0], ["Si", "4b", 0.5, 0.5, 0.5]], "relaxed_in": "r²SCAN", "starting_structure": "a calculated one from the Materials Project", "before_relaxation": {"space_group": "Fm-3m", "cell": {"a": 5.907}, "sites": [["Ru", "8c", 0.25, 0.25, 0.25], ["V", "4a", 0, 0, 0], ["Si", "4b", 0.5, 0.5, 0.5]]}}, "values": {"volume_Å3_per_atom": 12.86, "density_g_per_cm3": 9.08, "formation_energy_eV_per_atom": -0.631, "band_gap_eV": 0.0, "magnetic_order": "antiferromagnetic", "net_spin_moment_μB_per_formula_unit": 0.0, "largest_atomic_spin_moment_μB": 0.92}, "notes_on_the_results": {"notes": ["Relaxed Ru₂VSi: space group Fm-3m, 4 atoms in the primitive cell, 12.86 Å³ per atom, 9.08 g/cm³", "Neighbours: Ru has 4 Si at 2.56 Å, 4 V at 2.56 Å and 6 Ru at 2.95 Å. V has 8 Ru at 2.56 Å and 6 Si at 2.95 Å. Si has 8 Ru at 2.56 Å and 6 V at 2.95 Å.", "Formation energy: −0.631 eV per atom, from hcp Ru (space group P6_3/mmc), bcc V (space group Im-3m) and Si (space group Fd-3m).", "Magnetism: undecided, since a lower state was reached whose orders weren't searched. The results here are for the lowest of those that were, which is antiferromagnetic, with no net moment. Spins are opposed in half of the V–V pairs at 4.17 Å and in all at 5.90 Å. The spins form alternating (111) layers, 3.4 Å apart. The moments within atomic spheres, whose radii are about 0.4 of each atom's shortest bond and so grow with it, are V ±0.92 μB.", "This is the lowest state, but for one that is told of below, found from eight collinear starts. On the structure relaxed from parallel spins, rougher runs with fewer k-points give the states these energies in meV per V, by the share of V–V pairs that are opposed: this order (half at 4.17 Å), −147; no moments, 0. With each relaxed and with the full k-points, this state lies 151 meV per V below the state without moments.", "Relaxed from the opposed order's symmetrised structure and larger moments, the crystal reaches a state with parallel spins that lies 21 meV per V below this one. The orders weren't searched there, so none is settled, and no difference between them is counted.", "This order strains the crystal by up to 0.3%, which is averaged out in the structure above.", "Band gap (r²SCAN): none, so it is a metal. The density of states at the Fermi level, averaged over about 0.1 eV, is 0.75 per eV per atom."]}, "run_times": {"this_calculation": ["The learned potential PET-OMat, first guess at the structure, which DFT may not use (4 atoms): 7 s on 4 vCPUs (Intel Xeon).", "ABINIT, r²SCAN single point, 11 runs: from 60 s (4 atoms, 432 k-points, light settings) to 53 min (8 atoms, 256 k-points, spin-polarised, light settings) on 16 vCPUs, summing to 2.6 h.", "The learned potential PET-OMat, finite-difference Hessian to precondition DFT's relaxation, 6 runs: from 8 s (4 atoms) to 16 s (8 atoms) on 4 vCPUs, summing to 63 s.", "ABINIT, r²SCAN relaxation, 6 runs: from 83 s (4 atoms, 7×7×7 k-mesh, 2 steps) to 2.8 h (8 atoms, 500 k-points, spin-polarised, 2 steps) on 16 vCPUs, summing to 3.2 h.", "ABINIT, r²SCAN single point with band energies (8 atoms, 500 k-points, bands at 150 k-points, spin-polarised): 42 min on 16 vCPUs (Intel Xeon).", "Together these used 105 vCPU-hours."]}}